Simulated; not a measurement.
{"formula": "Sc2CoCuC", "space_group": "P4/mmm", "property": "magnetic ground state among collinear orders", "method": {"name": "r²SCAN", "program": "dft", "known_error": "On metals of V to Ni other than oxides and halides in our tests, it told rightly whether a magnet has a net moment or is an antiferromagnet in 82 of 96, made strong magnets' net moments 14% too large on average, and gave moments to 13 of 22 that have no magnetic order. Its competing phases and elements may have used any of our builds. Put on one zero, their energies agreed within 0.13 meV per atom in nine of ten, but about one magnetic run in fifty ended in another state."}, "notes": ["The moments are spins alone, and a site's is that within a sphere whose radius is about 0.4 of its atom's shortest bond.", "r²SCAN puts the magnetic metals Cr, Fe and Co too low in energy beside many of their compounds, so one that has been made can seem unstable, most of all where that element is among its competing phases.", "Plain r²SCAN's moments in the antiferromagnetic metals that we tested were about right where the measured ones are large, but 1 to 2 μB too high where those are about 2 μB or less. Plain r²SCAN also gives moments, small or large, to many metals that have no magnetic order."], "caution": "Some of these results are doubtful; see the notes after them.", "values": {"magnetic_order": "antiferromagnetic", "kind_of_order_is_decided_in_this_method": true, "net_moment_μB_per_formula_unit": 0.0, "site_moments_μB": {"Co": [0.68, -0.68]}, "list_of_orders": [{"order": "the ground state's order (spins opposed in all of the Co–Co pairs at 3.54 Å and none at 4.54 Å)", "energy_meV_per_magnetic_atom": -7.5}, {"order": "no moments", "energy_meV_per_magnetic_atom": 0}]}, "structure": {"cell": {"a": 4.539, "c": 3.552}, "sites": [["Sc", "2e", 0, 0.5, 0.5], ["Co", "1a", 0, 0, 0], ["Cu", "1c", 0.5, 0.5, 0], ["C", "1b", 0, 0, 0.5]], "relaxed_in": "r²SCAN", "starting_structure": "a calculated one from the Open Quantum Materials Database"}, "ground_state": {"method": "r²SCAN", "program": "dft", "energy_above_hull_meV_per_atom": 55}, "notes_on_the_results": {"notes": ["By their coarse meshes of k-points, the list's energies can be several meV off.", "Spins are opposed in all of the Co–Co pairs at 3.55 Å and in none at 4.54 Å. The spins form alternating (001) layers, 3.6 Å apart. DFT often gives a metal weak moments that the real one lacks, so this one's may not be real.", "This is the lowest state found from eight collinear starts. The list's distances and energies, per Co, are from rougher runs with fewer k-points, on the structure relaxed from parallel spins. With the two compared states relaxed and with the full k-points, this state lies 5.8 meV per Co below the state without moments."]}}